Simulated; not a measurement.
{"subject": "Diffusion of one Co adatom on Mo(211)", "series": ["Adatoms on Mo(211), in which the adatom changes", "Co adatoms on metals' bcc (211) faces, in which the substrate's metal changes"], "substrate": "The cell has Mo₈₄ and one adatom, in 10.89 × 13.34 Å at 90°, and is 23.2 Å high. It was cut from the bcc crystal (a = 3.143 Å in r²SCAN+rVV10), with close-packed rows along x, and its lowest 36 atoms are held. The clean slab was relaxed in each semilocal method, also from one random shake, which found nothing lower by over 0.02 eV. No other reconstruction was tried, whatever the real face does.", "method": {"r²SCAN+rVV10": "Plane-wave PAW in the DFT code, with a cutoff of 510 eV (the middle of a smooth one), 3 × 3 k-points centred on Γ, Gaussian smearing of 0.15 eV extrapolated to zero, and a dipole correction. Spin is collinear, with a free moment. Each site and saddle is converged to 0.03 eV/Å on DFT's own forces, and each saddle's DFT curvature along its path is negative or nearly zero, unless a doubt says otherwise. Forces had an SCF tolerance of 1e-6 eV an atom, which is looser than the default. Each energy had the default, and the program's search for lower electronic states. In a magnetic slab that search keeps the order of the slab's moments.", "PBEsol": "Converged in the same way at its own lattice constant (-0.4%), with a cutoff of 420 eV. Its points began at r²SCAN+rVV10's, and it had no search of its own for other sites or paths.", "RPBE": "Converged in the same way at its own lattice constant (+1.0%), with a cutoff of 420 eV. Its points began at r²SCAN+rVV10's, and it had no search of its own for other sites or paths.", "search": "The learned potential PET-OMat-S v1.0.0, corrected to this case's 36 r²SCAN+rVV10 points, proposed the structures. From 9 unlike places it found 1 site and traced 2 paths between sites, and 4 exchanges with one surface atom, of which DFT followed the lowest if it came within about 0.6 eV of the hops. Every energy here is DFT's, but which sites a saddle joins, and the stability of each point in other directions, rest on that corrected potential.", "left_out": "The energies have no zero-point or thermal part, and no spin–orbit coupling. The cell is neutral, and the surface has no defects but those named."}, "known_errors": ["Against 87 measured barriers on flat faces, mostly of metals, r²SCAN+rVV10's median error is 26% (0.08 eV), more often too high than too low, which misses our mark of 20%. Between cases that share an adatom or a substrate and differ by over 0.1 eV, it has the right order in 169 of 186 pairs, with a mean error of 47% of the mean difference. The measurements have errors too, and those of different laboratories sometimes differ severalfold. On the 67 that all three have, the median errors are 25% in r²SCAN+rVV10, 26% in PBEsol and 19% in RPBE.", "Against 26 measured adsorption energies of metal atoms, nearly all on metals, r²SCAN+rVV10's median error is 26% (0.53 eV; always guessing the measured median gives 15%), and it binds too strongly in 21. That misses our mark of 10%.", "A harder search from other starts, begun on another potential, was made for 24 random cases of this sort. It changed none of 31 barriers by over 0.03 eV, and 2 more had a value in only one of the searches. Rearranged structures are only met by chance, and it met one over 0.1 eV below the usual search's lowest in 1 of those cases. In one its lowest site was 1.6 eV (20%) higher.", "In 15 random cases on flat metals, two more layers with a finer k-mesh and more vacuum changed barriers by a mean of 0.01 eV (2% of their mean size) and at most 0.03 eV, and adsorption energies by a mean of 0.04 eV (1% or less of their mean size) and at most 0.14 eV. In 1 case the larger cell gave no barrier. In one more the two cells' lowest sites were unlike structures, 2.8 eV apart.", "In 11 random cases on flat metals, a wider cell changed barriers by a mean of 0.01 eV (3% of their mean size) and at most 0.07 eV, and adsorption energies by a mean of 0.04 eV (1% of their mean size) and at most 0.11 eV. In one more the two cells' lowest sites were unlike structures, 1.1 eV apart."], "meanings": "An adsorption energy is from the clean slab and the free atom, and is negative where the atom binds. A barrier for hopping is the highest saddle on the lowest route that was found from the adatom's lowest site to a copy of it, less that site's energy. A structure counts as rearranged, and not as a site, if an atom of the slab has left its place, or if the adatom lies over 2 Å below where it would touch the slab from above (by covalent radii). In an exchange the adatom takes a surface atom's place, and that atom becomes the adatom. Its barrier also counts from the lowest site.", "doubts": ["Some of these results are doubtful; see the notes after them."], "energies_eV": {"barrier for hopping, in the easiest direction": {"r²SCAN+rVV10": 0.395, "PBEsol": 0.562, "RPBE": 0.463}, "barrier for hopping, in any other direction": {"r²SCAN+rVV10": 1.447, "PBEsol": 1.658, "RPBE": 1.317}, "barrier for exchange with a surface atom": {"r²SCAN+rVV10": 1.593, "PBEsol": 1.397, "RPBE": 1.344}, "adsorption energy": {"r²SCAN+rVV10": -4.574, "PBEsol": -5.537, "RPBE": -4.159}}, "agreement_between_methods": ["The barrier for hopping spans 0.167 eV among these 3 methods, or 35% of their mean size.", "The adsorption energy spans 1.378 eV among these 3 methods, or 29% of their mean size.", "Of the easiest hop and exchange, the easiest hop is lower in r²SCAN+rVV10, PBEsol and RPBE.", "They agree on the sign of each energy that more than one of them gives."], "rates_per_second": {"about": "At 25, 100, 250 and 400 °C, for crossing one copy of that saddle from the site that its barrier counts from, by transition-state theory with no tunnelling or recrossing. Every method takes r²SCAN+rVV10's prefactors, which treat the adatom alone, on a held slab, as a quantum harmonic oscillator. The prefactors haven't been checked against measurements, and an error of 0.1 eV in a barrier changes a rate 49-fold at 25 °C and 5.6-fold at 400 °C.", "hopping, in the easiest direction": {"prefactor": "2.2e12, 2.2e12, 2.2e12, 2.2e12 (from vibrations of 2.6, 3.3 and 5.4 THz at the site, and 3.8 and 5.5 THz across the saddle)", "r²SCAN+rVV10": "4.7e5, 1.0e7, 3.5e8, 2.5e9", "PBEsol": "7.1e2, 5.8e4, 8.6e6, 1.4e8", "RPBE": "3.3e4, 1.3e6, 7.8e7, 7.7e8", "fastest_over_slowest": "6.7e2, 1.8e2, 41, 18"}, "hopping, in any other direction": {"prefactor": "3.4e12, 3.4e12, 3.4e12, 3.4e12 (from vibrations of 2.6, 3.3 and 5.4 THz at the site, and 2.7 and 5.1 THz across the saddle)", "r²SCAN+rVV10": "1.2e-12, 9.7e-8, 3.9e-2, 4.9e1", "PBEsol": "3.2e-16, 1.4e-10, 3.6e-4, 1.3e0", "RPBE": "1.9e-10, 5.5e-6, 6.9e-1, 4.6e2", "fastest_over_slowest": "5.8e5, 4.0e4, 1.9e3, 3.6e2"}, "exchange with a surface atom": {"prefactor": "2.2e12, 2.2e12, 2.2e12, 2.2e12 (assumed to be that for hopping in the easiest direction, so these rates may be tenfold off or more)", "r²SCAN+rVV10": "2.7e-15, 6.8e-10, 1.0e-3, 2.7e0", "PBEsol": "5.5e-12, 3.0e-7, 7.8e-2, 7.8e1", "RPBE": "4.3e-11, 1.6e-6, 2.5e-1, 1.9e2", "fastest_over_slowest": "1.6e4, 2.3e3, 2.5e2, 73"}}, "routes_in_r²SCAN+rVV10": {"barrier for hopping, in the easiest direction": "The route runs along the close-packed rows. On the corrected potential the route has 1 move, of 2.7 Å, and advances by (2.7, 0.0) Å.", "barrier for hopping, in any other direction": "The route runs across the close-packed rows. On the corrected potential the route has 1 move, of 4.5 Å, and advances by (0.0, -4.5) Å.", "barrier for exchange with a surface atom": "On the corrected potential the Mo atom that is pushed out ends 5.2 Å from where the adatom was, across the close-packed rows."}, "sites_and_saddles_in_r²SCAN+rVV10": {"lowest site": {"nearest_neighbours_A": "1 Mo at 2.39, 2 Mo at 2.65", "height_over_the_clean_slab's_outermost_atom_A": 1.11, "most_displaced_atom_of_the_slab": "Mo, by 0.06 Å", "adatom's_Bader_charge_e": -0.27, "adatom's_Hirshfeld_moment_muB": 1.96, "cell's_moment_muB": 1.78, "change_in_the_work_function_eV": 0.01, "atoms_around_the_adatom_A": "Co 0.00 0.00 0.00; Mo 0.84 0.00 -2.24; Mo -0.98 -2.20 -1.10; Mo -0.98 2.20 -1.10; Mo -1.93 0.00 -2.19; Mo 1.72 -2.18 -1.09; Mo 1.72 2.18 -1.09; Mo -0.15 -2.22 -3.48; Mo -0.15 2.22 -3.48; Mo 3.53 0.00 -2.22"}, "saddle of the hop in the easiest direction": {"energy_over_the_lowest_site_eV": 0.395, "nearest_neighbours_A": "1 Mo at 2.44, 2 Mo at 2.58", "height_over_the_clean_slab's_outermost_atom_A": 1.21, "most_displaced_atom_of_the_slab": "Mo, by 0.06 Å", "adatom's_Bader_charge_e": -0.18, "adatom's_Hirshfeld_moment_muB": 1.95, "cell's_moment_muB": 1.12, "change_in_the_work_function_eV": 0.0, "adatom's_rough_share_of_the_motion_along_the_path": 0.96, "atoms_around_the_adatom_A": "Co 0.00 0.00 0.00; Mo -0.64 0.00 -2.35; Mo 0.36 -2.24 -1.21; Mo 0.36 2.25 -1.21; Mo 2.11 0.00 -2.27; Mo -2.35 -2.20 -1.19; Mo -2.35 2.20 -1.19; Mo 3.02 -2.22 -1.18; Mo 3.02 2.22 -1.18; Mo -3.34 0.00 -2.30"}, "saddle of the hop in another direction": {"energy_over_the_lowest_site_eV": 1.447, "nearest_neighbours_A": "1 Mo at 2.41, 1 Mo at 2.43", "height_over_the_clean_slab's_outermost_atom_A": 2.02, "most_displaced_atom_of_the_slab": "Mo, by 0.08 Å", "adatom's_Bader_charge_e": -0.19, "adatom's_Hirshfeld_moment_muB": 1.96, "cell's_moment_muB": 1.27, "change_in_the_work_function_eV": -0.09, "adatom's_rough_share_of_the_motion_along_the_path": 0.99, "atoms_around_the_adatom_A": "Co 0.00 0.00 0.00; Mo -1.36 0.00 -1.98; Mo 1.41 0.00 -1.98; Mo 0.43 2.21 -3.11; Mo 0.43 -2.21 -3.11; Mo -0.51 0.00 -4.40; Mo -2.30 2.23 -3.11; Mo -2.30 -2.23 -3.11"}, "saddle of the exchange": {"energy_over_the_lowest_site_eV": 1.593, "nearest_neighbours_A": "1 Mo at 2.37, 1 Mo at 2.40, 1 Mo at 2.54, 1 Mo at 2.70", "height_over_the_clean_slab's_outermost_atom_A": 0.46, "most_displaced_atom_of_the_slab": "Mo, by 1.56 Å, with its neighbours 1 Co at 2.37, 1 Mo at 2.37, 1 Mo at 2.52 Å", "adatom's_Bader_charge_e": -0.38, "adatom's_Hirshfeld_moment_muB": 1.7, "cell's_moment_muB": 2.91, "change_in_the_work_function_eV": 0.0, "adatom's_rough_share_of_the_motion_along_the_path": 0.52, "atoms_around_the_adatom_A": "Co 0.00 0.00 0.00; Mo -0.02 -2.36 0.21; Mo -1.27 1.29 -1.57; Mo 1.56 1.25 -1.56; Mo 2.49 -0.95 -0.46; Mo 0.54 -0.98 -2.73; Mo -2.79 -0.97 -0.52; Mo -0.25 3.44 -0.46; Mo -2.14 -0.97 -2.86; Mo -1.28 -3.23 -1.61; Mo 1.58 -3.19 -1.56"}, "end of the exchange": {"nearest_neighbours_A": "1 Mo at 2.51, 2 Mo at 2.60, 1 Mo at 2.65, 1 Mo at 2.78, 1 Mo at 2.93, 1 Mo at 2.99", "height_over_the_clean_slab's_outermost_atom_A": -0.06, "most_displaced_atom_of_the_slab": "Mo, by 3.01 Å, with its neighbours 1 Mo at 2.37, 1 Mo at 2.55, 1 Mo at 2.60 Å", "place": "in the place of the atom that it pushed out", "adatom's_Bader_charge_e": -0.3, "adatom's_Hirshfeld_moment_muB": 1.86, "cell's_moment_muB": 2.61, "change_in_the_work_function_eV": -0.08, "atoms_around_the_adatom_A": "Co 0.00 0.00 0.00; Mo 0.90 0.00 -2.34; Mo -0.90 2.23 -0.99; Mo -0.85 -2.21 -1.07; Mo -2.65 -0.03 0.09; Mo 2.78 0.02 0.03; Mo -1.82 0.02 -2.30; Mo -1.73 -2.16 1.14; Mo 1.81 2.20 -1.04; Mo 1.84 -2.18 -1.04"}}, "clean_surface": {"work_function_eV": {"r²SCAN+rVV10": 4.17, "PBEsol": 4.17, "RPBE": 3.91}, "top_layer's_d_band_centre_from_the_Fermi_level_eV": {"r²SCAN+rVV10": {"Mo": -0.21}}, "largest_Hirshfeld_moment_of_an_atom_muB": {"r²SCAN+rVV10": 0.22, "PBEsol": 0.0, "RPBE": 0.0}}, "free_atom": {"moment_muB": {"r²SCAN+rVV10": 3.0, "PBEsol": 3.0, "RPBE": 3.0}}, "notes_on_the_results": {"doubts": ["The methods give the adatom unlike spins at its lowest site, with 2.0 μB in r²SCAN+rVV10, 0.7 μB in PBEsol and 1.3 μB in RPBE.", "The clean slab is magnetic in r²SCAN+rVV10 (up to 0.22 μB on an atom), but not in PBEsol and RPBE. That magnetism may be an error of the functional, which its values then carry."]}, "run_times": ["r²SCAN+rVV10 relaxation of a bulk metal in the DFT code (1 atoms): 9 s on 8 vCPUs (AMD EPYC).", "r²SCAN+rVV10 relaxation of a clean slab (84 atoms): 2,131 s on 16 vCPUs (AMD EPYC).", "search for sites and paths on the learned potential PET-OMat-S v1.0.0 (85 atoms): 150 s on 8 vCPUs (AMD EPYC).", "r²SCAN+rVV10 single points that steer the search in the DFT code, 7 runs (85 atoms): 581 to 2,872 s each on 16 vCPUs (AMD EPYC, Intel Xeon).", "search for sites and paths on the learned potential PET-OMat-S v1.0.0, corrected to the DFT points so far, 4 runs (85 atoms): 193 to 513 s each on 8 vCPUs (AMD EPYC).", "r²SCAN+rVV10 points that settle a minimum, and its search for lower states, in the DFT code, 3 runs (85 atoms): 2,131 to 4,373 s each on 16 vCPUs (AMD EPYC, Intel Xeon).", "convergence of a site or saddle in the DFT code, with no result as it ran out of memory, 3 runs: 3,402 to 5,111 s each on 16 vCPUs (AMD EPYC, Intel Xeon).", "r²SCAN+rVV10 points that settle a saddle, and its search for lower states, in the DFT code, 3 runs (85 atoms): 3,608 to 9,943 s each on 32 vCPUs (AMD EPYC, Intel Xeon).", "single point of the clean slab, with no result as it ran out of memory: 5,904 s on 16 vCPUs (Intel Xeon 6975P-C).", "r²SCAN+rVV10 single point of a clean slab, with the search for lower states, in the DFT code (84 atoms): 2,485 s on 32 vCPUs (AMD EPYC).", "r²SCAN+rVV10 states of a free atom in the DFT code (1 atoms): 152 s on 8 vCPUs (AMD EPYC).", "r²SCAN+rVV10 single points for the adatom's vibrations in the DFT code, 3 runs (85 atoms): 1,741 to 3,551 s each on 16 vCPUs (AMD EPYC, Intel Xeon).", "PBEsol relaxation of a bulk metal in the DFT code (1 atoms): 7 s on 8 vCPUs (AMD EPYC).", "PBEsol relaxation of a clean slab, 2 runs (84 atoms): 53 to 301 s each on 16 vCPUs (AMD EPYC).", "PBEsol single point of a clean slab, with the search for lower states, in the DFT code (84 atoms): 290 s on 16 vCPUs (AMD EPYC).", "PBEsol states of a free atom in the DFT code (1 atoms): 26 s on 8 vCPUs (AMD EPYC).", "PBEsol points that settle a minimum, and its search for lower states, in the DFT code (85 atoms): 1,233 s on 16 vCPUs (Intel Xeon 6975P-C).", "PBEsol points that settle a saddle, and its search for lower states, in the DFT code, 3 runs (85 atoms): 1,026 to 5,426 s each on 16 vCPUs (AMD EPYC 9755, Intel Xeon 6975P-C).", "RPBE relaxation of a bulk metal in the DFT code (1 atoms): 7 s on 8 vCPUs (AMD EPYC).", "RPBE relaxation of a clean slab, 2 runs (84 atoms): 43 to 375 s each on 16 vCPUs (AMD EPYC).", "RPBE single point of a clean slab, with the search for lower states, in the DFT code (84 atoms): 322 s on 16 vCPUs (AMD EPYC).", "RPBE states of a free atom in the DFT code (1 atoms): 30 s on 8 vCPUs (AMD EPYC).", "RPBE points that settle a minimum, and its search for lower states, in the DFT code (85 atoms): 1,057 s on 16 vCPUs (AMD EPYC 9755).", "RPBE points that settle a saddle, and its search for lower states, in the DFT code, 3 runs (85 atoms): 1,133 to 1,544 s each on 16 vCPUs (AMD EPYC 9755, Intel Xeon 6975P-C)."]}